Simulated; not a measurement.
{"formula": "LaPd2As2", "space_group": "I4/mmm", "property": "relaxed structure and ground state", "method": {"name": "rVV10", "program": "VASP 6.6.1", "in_general": "The crystal is relaxed with density functional theory in VASP, a plane-wave PAW code, using rVV10, a nonlocal van der Waals functional, with spin. DFT starts from a learned potential's guess (PET-MAD or PET-OMat) where that lies near the starting structure, and from the starting structure too where the guess goes far. A few collinear magnetic orders are tried wherever a moment survives, and the relaxation keeps the starting symmetry unless such an order lowers it. All this is at 0 K, for perfectly ordered crystals, without zero-point energy, spin–orbit coupling or a Hubbard U. VASP gives the energies, forces and stresses, and our own optimiser moves the atoms and the cell, with the stress corrected for the finite cutoff."}, "values": {"volume_Å3_per_atom": 20.54, "density_g_per_cm3": 8.11, "formation_energy_eV_per_atom": -0.826, "band_gap_eV": 0.0, "magnetic_order": "none"}, "structure": {"cell": {"a": 4.402, "c": 10.597}, "sites": [["La", "2a", 0, 0, 0], ["Pd", "4d", 0, 0.5, 0.25], ["As", "4e", 0, 0, 0.3791]], "relaxed_in": "rVV10", "starting_structure": "a calculated one from the Materials Project", "before_relaxation": {"space_group": "I4/mmm", "cell": {"a": 4.33, "c": 10.443}, "sites": [["La", "2a", 0, 0, 0], ["Pd", "4d", 0, 0.5, 0.25], ["As", "4e", 0, 0, 0.3796]]}}, "notes_on_the_results": {"notes": ["Relaxed LaPd₂As₂: space group I4/mmm, 5 atoms in the primitive cell, 20.54 Å³ per atom, 8.11 g/cm³", "Neighbours: La has 8 As at 3.37 Å and 8 Pd at 3.44 Å [2 more As at 4.02 Å]. Pd has 4 As at 2.59 Å, 4 Pd at 3.11 Å and 4 La at 3.44 Å [PdAs₄ tetrahedron, angles 106 to 116°]. As has 1 As at 2.56 Å, 4 Pd at 2.59 Å and 4 La at 3.37 Å.", "Formation energy: −0.826 eV per atom, from double hcp La (space group P6_3/mmc), fcc Pd (space group Fm-3m, ferromagnetic in rVV10, unlike the real metal) and grey As (space group R-3m).", "Magnetism: no moments. No lower state came from starting with parallel spins.", "Band gap (rVV10): none, so it is a metal. The density of states at the Fermi level, averaged over about 0.1 eV, is 0.34 per eV per atom."]}, "run_times": {"this_calculation": ["VASP, rVV10 single point, 4 runs (5 atoms): from 31 s (243 k-points, light settings) to 83 s (243 k-points, spin-polarised, light settings) on 16 vCPUs, summing to 3.7 min.", "The learned potential PET-OMat, finite-difference Hessian to precondition DFT's relaxation (5 atoms): 11 s on 4 vCPUs (AMD EPYC).", "VASP, rVV10 relaxation (5 atoms, 200 k-points, 3 steps): 87 s on 16 vCPUs (AMD EPYC).", "VASP, rVV10 single point with band energies (5 atoms, 512 k-points, bands at 128 k-points): 93 s on 16 vCPUs (Intel Xeon).", "Together these used 1.8 vCPU-hours."]}}